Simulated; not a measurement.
{"series": "A molecule breaks one of a surface atom's bonds (the etchant: FNO; the proton's relay: none; the surface: amorphous SiO₂ with 4.1 F per nm²; the site: 1; the atom's end groups at first: F; the kind of bond: one to the solid; the earlier steps' gas: HF)", "what_changes": "the number of earlier steps on that atom", "about": "These values are gathered from the members' own records, and the series may have further members that aren't given here. A pair of members is compared in the methods that have both. The methods disagree on it if two put it in opposite orders, each by more than any stated margin, and it's otherwise too close to tell if one is within that margin. Signs are counted likewise. A percentage is null where the mean size is within the margin. Agreement between methods doesn't show that they're right.", "quantities": [{"quantity": "the barrier from the lowest earlier minimum on the surface to the saddle, in eV", "methods_and_checks": ["Plane-wave PAW DFT on slabs in VASP 6.6.1, with no zero-point terms. A learned potential proposed the structures, r²SCAN+rVV10 converged them, and any other method is a single point on those. Where 17 saddles from the same search were set against experiments, mostly for small molecules on silicon and metals, r²SCAN+rVV10's energy from the gas was off by 0.38 eV on average (70% of their mean size), and too low in 16. Against seven measured activation energies of eliminations from silanes, halodisilanes and germanes in the gas, r²SCAN+rVV10 with zero-point terms was off by 0.18 eV on average (8%), and missed our mark on the changes between like reactions (0.28 eV off, or about 100% of their mean size). On those molecules ωB97M-V (7%) and CCSD(T) (5%) met our marks. The highest step of one atom's removal didn't predict the measured activation energies of eight whole etches of Si and SiO₂, and missed our mark. Three of those, all by halogens or their atoms, had a stage for which no path to a stable product was found, and the other five were off by 0.8 eV on average (about 80%). These checks, and any counts of repeated searches, are from calculations in our DFT code, another code. The quickest 26 of 28 steps that were searched afresh in both codes had the same sort of outcome, though in one a search found only a part of the path. Their r²SCAN+rVV10 barriers and other energies differed by a mean 0.018 eV (under 2%), and by at most 0.05 eV but for two reaction energies (0.13 and 0.28 eV), whose searches probably found different products. The other 2 weren't compared. RPBE has no dispersion term, so can put a state that dispersion binds, as it does a large adsorbed molecule, far too high. The methods' agreement is therefore also counted without it. A value “on a cluster” is a hybrid's on the slab, corrected to the named method on a cluster that is cut from it, and so isn't independent of that hybrid's."], "members": [{"member": "0, (*O)₃SiF, bond to *O (a back bond)", "note": "Its own record lists a doubt.", "r²SCAN+rVV10": 0.74, "CCSD(T) on a cluster": 0.73, "HSE06-D3(BJ)": 0.75, "rev-vdW-DF2": 0.64, "RPBE": 0.53, "ωB97M-V on a cluster": 0.74}, {"member": "1, (*O)₂SiF₂, bond to *O (a back bond)", "note": "Its own record lists a doubt.", "r²SCAN+rVV10": 0.31, "CCSD(T) on a cluster": 0.38, "HSE06-D3(BJ)": 0.42, "rev-vdW-DF2": 0.34, "RPBE": 0.61, "ωB97M-V on a cluster": 0.37}, {"member": "2, (*O)SiF₃, bond to *O (a back bond)", "note": "Its own record lists a doubt.", "r²SCAN+rVV10": 0.47, "CCSD(T) on a cluster": 0.62, "HSE06-D3(BJ)": 0.73, "rev-vdW-DF2": 0.6, "RPBE": 1.22, "ωB97M-V on a cluster": 0.67}], "agreement": {"margin": 0.03, "all methods but CCSD(T) on a cluster and RPBE and ωB97M-V on a cluster": {"on_each_member's_sign": {"agree": 3, "disagree": 0}, "on_each_pair's_order": {"agree": 2, "disagree": 0, "too_close_to_tell": 1}}, "all methods": {"on_each_member's_sign": {"agree": 3, "disagree": 0}, "on_each_pair's_order": {"agree": 1, "disagree": 2}}, "HSE06-D3(BJ) against r²SCAN+rVV10": {"on_each_member's_sign": {"agree": 3, "disagree": 0}, "on_each_pair's_order": {"agree": 2, "disagree": 0, "too_close_to_tell": 1}, "mean_difference": 0.127, "mean_absolute_difference_as_percent_of_the_mean_size": 25.0, "mean_absolute_difference_in_changes_between_members_as_percent_of_their_mean_size": 58.1}, "rev-vdW-DF2 against r²SCAN+rVV10": {"on_each_member's_sign": {"agree": 3, "disagree": 0}, "on_each_pair's_order": {"agree": 3, "disagree": 0}, "mean_difference": 0.02, "mean_absolute_difference_as_percent_of_the_mean_size": 17.1, "mean_absolute_difference_in_changes_between_members_as_percent_of_their_mean_size": 53.5}, "CCSD(T) on a cluster against r²SCAN+rVV10": {"on_each_member's_sign": {"agree": 3, "disagree": 0}, "on_each_pair's_order": {"agree": 3, "disagree": 0}, "mean_difference": 0.07, "mean_absolute_difference_as_percent_of_the_mean_size": 15.1, "mean_absolute_difference_in_changes_between_members_as_percent_of_their_mean_size": 37.2}, "RPBE against r²SCAN+rVV10": {"on_each_member's_sign": {"agree": 3, "disagree": 0}, "on_each_pair's_order": {"agree": 1, "disagree": 2}, "mean_difference": 0.28, "mean_absolute_difference_as_percent_of_the_mean_size": 82.9, "mean_absolute_difference_in_changes_between_members_as_percent_of_their_mean_size": 223.3}, "ωB97M-V on a cluster against r²SCAN+rVV10": {"on_each_member's_sign": {"agree": 3, "disagree": 0}, "on_each_pair's_order": {"agree": 3, "disagree": 0}, "mean_difference": 0.0867, "mean_absolute_difference_as_percent_of_the_mean_size": 17.1, "mean_absolute_difference_in_changes_between_members_as_percent_of_their_mean_size": 46.5}}}, {"quantity": "the largest rise on the whole way from the reactants to the products, any desorption included, in eV", "methods_and_checks": ["Plane-wave PAW DFT on slabs in VASP 6.6.1, with no zero-point terms. A learned potential proposed the structures, r²SCAN+rVV10 converged them, and any other method is a single point on those. Where 17 saddles from the same search were set against experiments, mostly for small molecules on silicon and metals, r²SCAN+rVV10's energy from the gas was off by 0.38 eV on average (70% of their mean size), and too low in 16. Against seven measured activation energies of eliminations from silanes, halodisilanes and germanes in the gas, r²SCAN+rVV10 with zero-point terms was off by 0.18 eV on average (8%), and missed our mark on the changes between like reactions (0.28 eV off, or about 100% of their mean size). On those molecules ωB97M-V (7%) and CCSD(T) (5%) met our marks. The highest step of one atom's removal didn't predict the measured activation energies of eight whole etches of Si and SiO₂, and missed our mark. Three of those, all by halogens or their atoms, had a stage for which no path to a stable product was found, and the other five were off by 0.8 eV on average (about 80%). These checks, and any counts of repeated searches, are from calculations in our DFT code, another code. The quickest 26 of 28 steps that were searched afresh in both codes had the same sort of outcome, though in one a search found only a part of the path. Their r²SCAN+rVV10 barriers and other energies differed by a mean 0.018 eV (under 2%), and by at most 0.05 eV but for two reaction energies (0.13 and 0.28 eV), whose searches probably found different products. The other 2 weren't compared. RPBE has no dispersion term, so can put a state that dispersion binds, as it does a large adsorbed molecule, far too high. The methods' agreement is therefore also counted without it. A value “on a cluster” is a hybrid's on the slab, corrected to the named method on a cluster that is cut from it, and so isn't independent of that hybrid's."], "members": [{"member": "0, (*O)₃SiF, bond to *O (a back bond)", "note": "Its own record lists a doubt.", "r²SCAN+rVV10": 0.74, "CCSD(T) on a cluster": 0.73, "HSE06-D3(BJ)": 0.75, "rev-vdW-DF2": 0.64, "RPBE": 0.97, "ωB97M-V on a cluster": 0.74}, {"member": "1, (*O)₂SiF₂, bond to *O (a back bond)", "note": "Its own record lists a doubt.", "r²SCAN+rVV10": 0.31, "CCSD(T) on a cluster": 0.38, "HSE06-D3(BJ)": 0.42, "rev-vdW-DF2": 0.34, "RPBE": 0.81, "ωB97M-V on a cluster": 0.37}, {"member": "2, (*O)SiF₃, bond to *O (a back bond)", "note": "Its own record lists a doubt. In r²SCAN+rVV10 its surface after the step lies 0.22 eV above the lowest product found, so a better way to the gas may need up to that much less.", "r²SCAN+rVV10": 0.61, "CCSD(T) on a cluster": 0.62, "HSE06-D3(BJ)": 0.73, "rev-vdW-DF2": 0.6, "RPBE": 1.22, "ωB97M-V on a cluster": 0.68}], "agreement": {"margin": 0.03, "all methods but CCSD(T) on a cluster and RPBE and ωB97M-V on a cluster": {"on_each_member's_sign": {"agree": 3, "disagree": 0}, "on_each_pair's_order": {"agree": 2, "disagree": 0, "too_close_to_tell": 1}}, "all methods": {"on_each_member's_sign": {"agree": 3, "disagree": 0}, "on_each_pair's_order": {"agree": 2, "disagree": 1}}, "HSE06-D3(BJ) against r²SCAN+rVV10": {"on_each_member's_sign": {"agree": 3, "disagree": 0}, "on_each_pair's_order": {"agree": 2, "disagree": 0, "too_close_to_tell": 1}, "mean_difference": 0.08, "mean_absolute_difference_as_percent_of_the_mean_size": 14.5, "mean_absolute_difference_in_changes_between_members_as_percent_of_their_mean_size": 25.6}, "rev-vdW-DF2 against r²SCAN+rVV10": {"on_each_member's_sign": {"agree": 3, "disagree": 0}, "on_each_pair's_order": {"agree": 3, "disagree": 0}, "mean_difference": -0.0267, "mean_absolute_difference_as_percent_of_the_mean_size": 8.4, "mean_absolute_difference_in_changes_between_members_as_percent_of_their_mean_size": 30.2}, "CCSD(T) on a cluster against r²SCAN+rVV10": {"on_each_member's_sign": {"agree": 3, "disagree": 0}, "on_each_pair's_order": {"agree": 3, "disagree": 0}, "mean_difference": 0.0233, "mean_absolute_difference_as_percent_of_the_mean_size": 5.4, "mean_absolute_difference_in_changes_between_members_as_percent_of_their_mean_size": 18.6}, "RPBE against r²SCAN+rVV10": {"on_each_member's_sign": {"agree": 3, "disagree": 0}, "on_each_pair's_order": {"agree": 2, "disagree": 1}, "mean_difference": 0.447, "mean_absolute_difference_as_percent_of_the_mean_size": 80.7, "mean_absolute_difference_in_changes_between_members_as_percent_of_their_mean_size": 88.4}, "ωB97M-V on a cluster against r²SCAN+rVV10": {"on_each_member's_sign": {"agree": 3, "disagree": 0}, "on_each_pair's_order": {"agree": 3, "disagree": 0}, "mean_difference": 0.0433, "mean_absolute_difference_as_percent_of_the_mean_size": 7.8, "mean_absolute_difference_in_changes_between_members_as_percent_of_their_mean_size": 16.3}}}, {"quantity": "the saddle's energy from the gas, in eV", "methods_and_checks": ["Plane-wave PAW DFT on slabs in VASP 6.6.1, with no zero-point terms. A learned potential proposed the structures, r²SCAN+rVV10 converged them, and any other method is a single point on those. Where 17 saddles from the same search were set against experiments, mostly for small molecules on silicon and metals, r²SCAN+rVV10's energy from the gas was off by 0.38 eV on average (70% of their mean size), and too low in 16. Against seven measured activation energies of eliminations from silanes, halodisilanes and germanes in the gas, r²SCAN+rVV10 with zero-point terms was off by 0.18 eV on average (8%), and missed our mark on the changes between like reactions (0.28 eV off, or about 100% of their mean size). On those molecules ωB97M-V (7%) and CCSD(T) (5%) met our marks. The highest step of one atom's removal didn't predict the measured activation energies of eight whole etches of Si and SiO₂, and missed our mark. Three of those, all by halogens or their atoms, had a stage for which no path to a stable product was found, and the other five were off by 0.8 eV on average (about 80%). These checks, and any counts of repeated searches, are from calculations in our DFT code, another code. The quickest 26 of 28 steps that were searched afresh in both codes had the same sort of outcome, though in one a search found only a part of the path. Their r²SCAN+rVV10 barriers and other energies differed by a mean 0.018 eV (under 2%), and by at most 0.05 eV but for two reaction energies (0.13 and 0.28 eV), whose searches probably found different products. The other 2 weren't compared. RPBE has no dispersion term, so can put a state that dispersion binds, as it does a large adsorbed molecule, far too high. The methods' agreement is therefore also counted without it. A value “on a cluster” is a hybrid's on the slab, corrected to the named method on a cluster that is cut from it, and so isn't independent of that hybrid's."], "members": [{"member": "0, (*O)₃SiF, bond to *O (a back bond)", "note": "Its own record lists a doubt.", "r²SCAN+rVV10": 0.29, "CCSD(T) on a cluster": 0.46, "HSE06-D3(BJ)": 0.53, "rev-vdW-DF2": 0.33, "RPBE": 0.97, "ωB97M-V on a cluster": 0.48}, {"member": "1, (*O)₂SiF₂, bond to *O (a back bond)", "note": "Its own record lists a doubt.", "r²SCAN+rVV10": -0.12, "CCSD(T) on a cluster": 0.09, "HSE06-D3(BJ)": 0.17, "rev-vdW-DF2": 0.01, "RPBE": 0.81, "ωB97M-V on a cluster": 0.08}, {"member": "2, (*O)SiF₃, bond to *O (a back bond)", "note": "Its own record lists a doubt.", "r²SCAN+rVV10": 0.08, "CCSD(T) on a cluster": 0.26, "HSE06-D3(BJ)": 0.38, "rev-vdW-DF2": 0.21, "RPBE": 0.95, "ωB97M-V on a cluster": 0.33}], "agreement": {"margin": 0.03, "all methods but CCSD(T) on a cluster and RPBE and ωB97M-V on a cluster": {"on_each_member's_sign": {"agree": 2, "disagree": 1}, "on_each_pair's_order": {"agree": 3, "disagree": 0}}, "all methods": {"on_each_member's_sign": {"agree": 2, "disagree": 1}, "on_each_pair's_order": {"agree": 2, "disagree": 0, "too_close_to_tell": 1}}, "HSE06-D3(BJ) against r²SCAN+rVV10": {"on_each_member's_sign": {"agree": 2, "disagree": 1}, "on_each_pair's_order": {"agree": 3, "disagree": 0}, "mean_difference": 0.277, "mean_absolute_difference_as_percent_of_the_mean_size": 169.4, "mean_absolute_difference_in_changes_between_members_as_percent_of_their_mean_size": 14.6}, "rev-vdW-DF2 against r²SCAN+rVV10": {"on_each_member's_sign": {"agree": 2, "disagree": 0, "too_close_to_tell": 1}, "on_each_pair's_order": {"agree": 3, "disagree": 0}, "mean_difference": 0.1, "mean_absolute_difference_as_percent_of_the_mean_size": 61.2, "mean_absolute_difference_in_changes_between_members_as_percent_of_their_mean_size": 22.0}, "CCSD(T) on a cluster against r²SCAN+rVV10": {"on_each_member's_sign": {"agree": 2, "disagree": 1}, "on_each_pair's_order": {"agree": 3, "disagree": 0}, "mean_difference": 0.187, "mean_absolute_difference_as_percent_of_the_mean_size": 114.3, "mean_absolute_difference_in_changes_between_members_as_percent_of_their_mean_size": 9.8}, "RPBE against r²SCAN+rVV10": {"on_each_member's_sign": {"agree": 2, "disagree": 1}, "on_each_pair's_order": {"agree": 2, "disagree": 0, "too_close_to_tell": 1}, "mean_difference": 0.827, "mean_absolute_difference_as_percent_of_the_mean_size": 506.1, "mean_absolute_difference_in_changes_between_members_as_percent_of_their_mean_size": 61.0}, "ωB97M-V on a cluster against r²SCAN+rVV10": {"on_each_member's_sign": {"agree": 2, "disagree": 1}, "on_each_pair's_order": {"agree": 3, "disagree": 0}, "mean_difference": 0.213, "mean_absolute_difference_as_percent_of_the_mean_size": 130.6, "mean_absolute_difference_in_changes_between_members_as_percent_of_their_mean_size": 14.6}}}, {"quantity": "the adsorption energy, in eV", "methods_and_checks": ["Plane-wave PAW DFT on slabs in VASP 6.6.1, with no zero-point terms. A learned potential proposed the structures, r²SCAN+rVV10 converged them, and any other method is a single point on those. Where 17 saddles from the same search were set against experiments, mostly for small molecules on silicon and metals, r²SCAN+rVV10's energy from the gas was off by 0.38 eV on average (70% of their mean size), and too low in 16. Against seven measured activation energies of eliminations from silanes, halodisilanes and germanes in the gas, r²SCAN+rVV10 with zero-point terms was off by 0.18 eV on average (8%), and missed our mark on the changes between like reactions (0.28 eV off, or about 100% of their mean size). On those molecules ωB97M-V (7%) and CCSD(T) (5%) met our marks. The highest step of one atom's removal didn't predict the measured activation energies of eight whole etches of Si and SiO₂, and missed our mark. Three of those, all by halogens or their atoms, had a stage for which no path to a stable product was found, and the other five were off by 0.8 eV on average (about 80%). These checks, and any counts of repeated searches, are from calculations in our DFT code, another code. The quickest 26 of 28 steps that were searched afresh in both codes had the same sort of outcome, though in one a search found only a part of the path. Their r²SCAN+rVV10 barriers and other energies differed by a mean 0.018 eV (under 2%), and by at most 0.05 eV but for two reaction energies (0.13 and 0.28 eV), whose searches probably found different products. The other 2 weren't compared. RPBE has no dispersion term, so can put a state that dispersion binds, as it does a large adsorbed molecule, far too high. The methods' agreement is therefore also counted without it. A value “on a cluster” is a hybrid's on the slab, corrected to the named method on a cluster that is cut from it, and so isn't independent of that hybrid's."], "members": [{"member": "0, (*O)₃SiF, bond to *O (a back bond)", "note": "Its own record lists a doubt.", "r²SCAN+rVV10": -0.45, "CCSD(T) on a cluster": -0.27, "HSE06-D3(BJ)": -0.22, "rev-vdW-DF2": -0.31, "RPBE": 0.44, "ωB97M-V on a cluster": -0.26}, {"member": "1, (*O)₂SiF₂, bond to *O (a back bond)", "note": "Its own record lists a doubt.", "r²SCAN+rVV10": -0.43, "CCSD(T) on a cluster": -0.29, "HSE06-D3(BJ)": -0.25, "rev-vdW-DF2": -0.32, "RPBE": 0.2, "ωB97M-V on a cluster": -0.29}, {"member": "2, (*O)SiF₃, bond to *O (a back bond)", "note": "Its own record lists a doubt.", "r²SCAN+rVV10": -0.4, "CCSD(T) on a cluster": -0.37, "HSE06-D3(BJ)": -0.35, "rev-vdW-DF2": -0.39, "RPBE": -0.26, "ωB97M-V on a cluster": -0.34}], "agreement": {"margin": 0.03, "all methods but CCSD(T) on a cluster and RPBE and ωB97M-V on a cluster": {"on_each_member's_sign": {"agree": 3, "disagree": 0}, "on_each_pair's_order": {"agree": 0, "disagree": 1, "too_close_to_tell": 2}}, "all methods": {"on_each_member's_sign": {"agree": 1, "disagree": 2}, "on_each_pair's_order": {"agree": 0, "disagree": 1, "too_close_to_tell": 2}}, "HSE06-D3(BJ) against r²SCAN+rVV10": {"on_each_member's_sign": {"agree": 3, "disagree": 0}, "on_each_pair's_order": {"agree": 0, "disagree": 1, "too_close_to_tell": 2}, "mean_difference": 0.153, "mean_absolute_difference_as_percent_of_the_mean_size": 35.9, "mean_absolute_difference_in_changes_between_members_as_percent_of_their_mean_size": 360.0}, "rev-vdW-DF2 against r²SCAN+rVV10": {"on_each_member's_sign": {"agree": 3, "disagree": 0}, "on_each_pair's_order": {"agree": 0, "disagree": 1, "too_close_to_tell": 2}, "mean_difference": 0.0867, "mean_absolute_difference_as_percent_of_the_mean_size": 20.3, "mean_absolute_difference_in_changes_between_members_as_percent_of_their_mean_size": 260.0}, "CCSD(T) on a cluster against r²SCAN+rVV10": {"on_each_member's_sign": {"agree": 3, "disagree": 0}, "on_each_pair's_order": {"agree": 0, "disagree": 1, "too_close_to_tell": 2}, "mean_difference": 0.117, "mean_absolute_difference_as_percent_of_the_mean_size": 27.3, "mean_absolute_difference_in_changes_between_members_as_percent_of_their_mean_size": 300.0}, "RPBE against r²SCAN+rVV10": {"on_each_member's_sign": {"agree": 1, "disagree": 2}, "on_each_pair's_order": {"agree": 0, "disagree": 1, "too_close_to_tell": 2}, "mean_difference": 0.553, "mean_absolute_difference_as_percent_of_the_mean_size": 129.7, "mean_absolute_difference_in_changes_between_members_as_percent_of_their_mean_size": 1500.0}, "ωB97M-V on a cluster against r²SCAN+rVV10": {"on_each_member's_sign": {"agree": 3, "disagree": 0}, "on_each_pair's_order": {"agree": 0, "disagree": 1, "too_close_to_tell": 2}, "mean_difference": 0.13, "mean_absolute_difference_as_percent_of_the_mean_size": 30.5, "mean_absolute_difference_in_changes_between_members_as_percent_of_their_mean_size": 260.0}}}, {"quantity": "the reaction energy, in eV", "methods_and_checks": ["Plane-wave PAW DFT on slabs in VASP 6.6.1, with no zero-point terms. A learned potential proposed the structures, r²SCAN+rVV10 converged them, and any other method is a single point on those. Where 17 saddles from the same search were set against experiments, mostly for small molecules on silicon and metals, r²SCAN+rVV10's energy from the gas was off by 0.38 eV on average (70% of their mean size), and too low in 16. Against seven measured activation energies of eliminations from silanes, halodisilanes and germanes in the gas, r²SCAN+rVV10 with zero-point terms was off by 0.18 eV on average (8%), and missed our mark on the changes between like reactions (0.28 eV off, or about 100% of their mean size). On those molecules ωB97M-V (7%) and CCSD(T) (5%) met our marks. The highest step of one atom's removal didn't predict the measured activation energies of eight whole etches of Si and SiO₂, and missed our mark. Three of those, all by halogens or their atoms, had a stage for which no path to a stable product was found, and the other five were off by 0.8 eV on average (about 80%). These checks, and any counts of repeated searches, are from calculations in our DFT code, another code. The quickest 26 of 28 steps that were searched afresh in both codes had the same sort of outcome, though in one a search found only a part of the path. Their r²SCAN+rVV10 barriers and other energies differed by a mean 0.018 eV (under 2%), and by at most 0.05 eV but for two reaction energies (0.13 and 0.28 eV), whose searches probably found different products. The other 2 weren't compared. RPBE has no dispersion term, so can put a state that dispersion binds, as it does a large adsorbed molecule, far too high. The methods' agreement is therefore also counted without it. A value “on a cluster” is a hybrid's on the slab, corrected to the named method on a cluster that is cut from it, and so isn't independent of that hybrid's."], "members": [{"member": "0, (*O)₃SiF, bond to *O (a back bond)", "note": "Its own record lists a doubt.", "r²SCAN+rVV10": -1.29, "CCSD(T) on a cluster": -1.31, "HSE06-D3(BJ)": -1.29, "rev-vdW-DF2": -1.25, "RPBE": -1.08, "ωB97M-V on a cluster": -1.24}, {"member": "1, (*O)₂SiF₂, bond to *O (a back bond)", "note": "Its own record lists a doubt. It's to the lowest product found. The path's own is -0.36 eV in r²SCAN+rVV10.", "r²SCAN+rVV10": -0.53, "HSE06-D3(BJ)": -0.31, "rev-vdW-DF2": -0.39, "RPBE": 0.33}, {"member": "2, (*O)SiF₃, bond to *O (a back bond)", "note": "Its own record lists a doubt. It's to the lowest product found. The path's own is +0.21 eV in r²SCAN+rVV10.", "r²SCAN+rVV10": -0.01, "HSE06-D3(BJ)": 0.05, "rev-vdW-DF2": -0.06, "RPBE": -0.34}], "agreement": {"margin": 0.03, "all methods but CCSD(T) on a cluster and RPBE and ωB97M-V on a cluster": {"on_each_member's_sign": {"agree": 2, "disagree": 1}, "on_each_pair's_order": {"agree": 3, "disagree": 0}}, "all methods": {"on_each_member's_sign": {"agree": 1, "disagree": 2}, "on_each_pair's_order": {"agree": 2, "disagree": 1}}, "HSE06-D3(BJ) against r²SCAN+rVV10": {"on_each_member's_sign": {"agree": 2, "disagree": 0, "too_close_to_tell": 1}, "on_each_pair's_order": {"agree": 3, "disagree": 0}, "mean_difference": 0.0933, "mean_absolute_difference_as_percent_of_the_mean_size": 15.3, "mean_absolute_difference_in_changes_between_members_as_percent_of_their_mean_size": 17.2}, "rev-vdW-DF2 against r²SCAN+rVV10": {"on_each_member's_sign": {"agree": 2, "disagree": 0, "too_close_to_tell": 1}, "on_each_pair's_order": {"agree": 3, "disagree": 0}, "mean_difference": 0.0433, "mean_absolute_difference_as_percent_of_the_mean_size": 12.6, "mean_absolute_difference_in_changes_between_members_as_percent_of_their_mean_size": 14.8}, "RPBE against r²SCAN+rVV10": {"on_each_member's_sign": {"agree": 1, "disagree": 1, "too_close_to_tell": 1}, "on_each_pair's_order": {"agree": 2, "disagree": 1}, "mean_difference": 0.247, "mean_absolute_difference_as_percent_of_the_mean_size": 76.5, "mean_absolute_difference_in_changes_between_members_as_percent_of_their_mean_size": 93.0}}}]}